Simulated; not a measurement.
{"reaction": "GeBr → Ge + Br", "what": "Loss of Br from germanium monobromide as a radical, in the gas", "about": "Each species is calculated as one uncharged molecule in vacuum, in its lowest form found, whatever its form in a real solid, liquid or vapour. Molecules are chosen to fill series, and some have never been made.", "series": ["Loss of Br from MBr as a radical, in the gas", "Loss of X from GeX as a radical, in the gas", "Loss of Br from GeBrₙ as a radical, in the gas"], "method": {"program": "The DFT code, in Gaussian basis sets, with all electrons and scalar relativity (X2C).", "structures": "Shapes, conformers and spins were searched with the learned potential OrbMol-v2. The lowest few of each spin were then relaxed in PBE0-D3(BJ), which also gave the harmonic vibrations. That used x2c-TZVPPall on C and H, and the energies' basis on other atoms.", "energies": "Single points on those structures, each with a search for lower electronic states, in x2c-TZVPPall (quadruple zeta from K on) with added diffuse functions, and with no counterpoise correction. Open shells are unrestricted, and so is a singlet where that lowers it. Each species has the spin that is lowest in ωB97M-V, which is the main method. ωB97M(2) is a double hybrid.", "CCSD(T)": "On restricted Hartree–Fock orbitals, in x2c-TZVPPall, plus MP2's change on going to x2c-QZVPPall with added diffuse functions. Hf to Hg instead have cc-pwCVTZ-PP and cc-pwCVQZ-PP, with core potentials. The valence is correlated, with any shells just under it, and the rest is frozen. It isn't extrapolated to a complete basis.", "thermal_terms": "An ideal gas at 1 bar, of rigid rotors with PBE0-D3(BJ)'s unscaled harmonic vibrations. The entropy of modes under about 100 cm⁻¹ is damped by Grimme's formula. Only one conformer counts, so entropies and free energies of floppy molecules are rough. All the methods share these terms, and the spin–orbit shift.", "charges_and_bond_orders": "Intrinsic charges and spin populations come from the DFT code's own form of intrinsic atomic orbitals, and bond orders are Wiberg–Mayer indices in similar orbitals.", "spin_orbit_coupling": "Only degenerate radicals' first-order lowering is counted, from their PBE0 orbitals, or for a free atom from the DFT code's built-in PBE atom."}, "check_against_measurements": "On 36 measured main-group bond enthalpies (nearly all to H, halogens or alkyls, and none of them to Ga or In), ωB97M-V is off by a mean of 10 kJ/mol (3.1%), and passes the marks that were set beforehand. Its changes between like molecules are 18% off, and 40 of the 40 clear ones have the right sign. The other methods' mean errors are PBE0-D3(BJ) 4.7% on 39, r²SCAN-D4 5.4% on 39, ωB97M(2) 3.3%, CCSD(T) 3.3% on 38. Cases that the two ωB97M functionals were probably fitted to don't count for those.", "check_of_the_search": "Of 139 random reactions that were searched again, with 2.5 times the effort and other random starts, 0 of 263 species and 2 of 32 saddles came out over 4 kJ/mol lower. The largest fall in a barrier was 41 kJ/mol (13%). The reaction enthalpies moved by a mean of 0.1 kJ/mol (0.04%). That leaves out 1 whose repeat hadn't ended.", "products_less_reactants": {"enthalpy_at_298_K_kJ_per_mol": {"ωB97M-V": 324.7, "PBE0-D3(BJ)": 339.2, "r²SCAN-D4": 346.5, "ωB97M(2)": 332.1, "CCSD(T)": 326.5}, "agreement": "The 5 values agree on its sign. They span 22 kJ/mol, or 7% of ωB97M-V's.", "its_parts_kJ_per_mol": {"ωB97M-V electronic energy": 343.4, "spin–orbit shift": -20.6, "PBE0-D3(BJ) zero-point energy": -1.8, "heating to 298 K": 3.7}, "PBE0-D3(BJ)_entropy_at_298_K_J_per_mol_K": 86, "ωB97M-V_Gibbs_energy_at_1_bar_kJ_per_mol": {"298 K": 299, "500 K": 281, "700 K": 262}, "D3(BJ)_dispersion's_part_of_PBE0's_value_kJ_per_mol": 3.6}, "the_broken_bond_in_PBE0-D3(BJ)": {"ligand": "Br", "distances_Å": {"Ge–Br": 2.321}, "bond_order": 1.23, "relaxed_force_constant_N_per_m": 193, "ligand's_intrinsic_charge_e": -0.22, "ligand's_Bader_charge_e": -0.5, "electronic_energy_to_part_the_unrelaxed_fragments_kJ_per_mol": 357, "their_relaxation_afterwards_kJ_per_mol": {"the rest": 0, "the ligand": 0}}, "ceilings_on_the_rate": {"method": "A rough ceiling, as no path was searched: the equilibrium constant, times the rate at which the two products would rejoin if every collision of hard spheres 5 Å across did so, and at most kT/h. A barrier to rejoining, a change of spin or the need to line up makes the real rate lower, perhaps by powers of ten. It's the forward rate alone, in the high-pressure limit, so a small molecule at a reactor's pressure can be far slower, and a surface far faster. The rates aren't checked against measurements, and an error of 10 kJ/mol changes one 8-fold at 300 °C. The methods share their entropies, whose error can be tenfold too, and isn't in the spread.", "200 °C": {"log10_of_the_rate_per_s": {"ωB97M-V": -21.5, "PBE0-D3(BJ)": -23.1, "r²SCAN-D4": -23.9, "ωB97M(2)": -22.3, "CCSD(T)": -21.7}, "spread_across_methods_in_powers_of_ten": 2.4, "in_ωB97M-V": {"set_by": "the products' parting", "ΔH_kJ_per_mol": 327, "log10_of_the_prefactor_of_exp(−ΔH/RT)_per_s": 14.6}}, "300 °C": {"log10_of_the_rate_per_s": {"ωB97M-V": -15.3, "PBE0-D3(BJ)": -16.6, "r²SCAN-D4": -17.2, "ωB97M(2)": -15.9, "CCSD(T)": -15.4}, "spread_across_methods_in_powers_of_ten": 2.0, "in_ωB97M-V": {"set_by": "the products' parting", "ΔH_kJ_per_mol": 328, "log10_of_the_prefactor_of_exp(−ΔH/RT)_per_s": 14.6}}, "400 °C": {"log10_of_the_rate_per_s": {"ωB97M-V": -10.8, "PBE0-D3(BJ)": -12.0, "r²SCAN-D4": -12.5, "ωB97M(2)": -11.4, "CCSD(T)": -11.0}, "spread_across_methods_in_powers_of_ten": 1.7, "in_ωB97M-V": {"set_by": "the products' parting", "ΔH_kJ_per_mol": 329, "log10_of_the_prefactor_of_exp(−ΔH/RT)_per_s": 14.7}}}, "species": [{"species": "GeBr", "name": "germanium monobromide", "formula": "BrGe", "spin": "doublet", "⟨S²⟩_in_ωB97M-V": 0.753, "spins_tried": ["doublet", "quartet"], "starts_relaxed": {"by the learned potential": 18, "by DFT, until clearly higher": 2}, "in_PBE0-D3(BJ)": {"bonds_to_the_centre": [{"ligand": "Br", "count": 1, "distances_Å": {"Ge–Br": 2.321}, "bond_order": 1.23, "relaxed_force_constant_N_per_m": 193, "ligand's_intrinsic_charge_e": -0.22}], "centre's_charge_e": {"intrinsic": 0.22, "Bader": 0.5}, "centre's_intrinsic_spin_population": 0.96, "dipole_moment_D": 1.57, "highest_filled_level_eV": -5.19, "orbital_gap_eV": 2.01, "zero_point_energy_kJ_per_mol": 1.8, "entropy_at_298_K_J_per_mol_K": 257, "strongest_harmonic_infrared_bands_[cm⁻¹,km/mol]": [[293, 40]], "atoms_Å": "Ge 0.000 0.000 0.000; Br 1.809 -0.196 -1.442"}}, {"species": "Ge", "name": "germanium atom", "formula": "Ge", "spin": "triplet", "⟨S²⟩_in_ωB97M-V": 2.003, "spins_tried": ["singlet", "triplet"], "electronic_energies_of_other_low_spins_over_this_one_kJ_per_mol": {"broken-symmetry singlet (a mixture of spins, with ⟨S²⟩ = 1.01 in ωB97M-V)": {"ωB97M-V": 26.8, "PBE0-D3(BJ)": 28.4, "r²SCAN-D4": 23.5, "ωB97M(2)": 31.8}}, "in_PBE0-D3(BJ)": {"centre's_intrinsic_spin_population": 2.0, "dipole_moment_D": 0.0, "highest_filled_level_eV": -5.38, "orbital_gap_eV": 2.08, "zero_point_energy_kJ_per_mol": 0.0, "entropy_at_298_K_J_per_mol_K": 168, "atoms_Å": "Ge 0.000 0.000 0.000"}}, {"species": "Br", "name": "bromine atom", "formula": "Br", "smiles": "[Br]", "spin": "doublet", "⟨S²⟩_in_ωB97M-V": 0.752}], "run_times": ["search over shapes, conformers and spins, with the learned potential OrbMol-v2 (2 atoms): 10 s on 4 vCPUs (AMD EPYC).", "PBE0-D3(BJ) relaxations and vibrations, in the DFT code, 3 runs (1 to 2 atoms): 7 to 97 s each on 4 vCPUs (AMD EPYC, Intel Xeon).", "single points in four functionals, with PBE0's charges and bond orders, in the DFT code, 4 runs (1 to 2 atoms): 8 to 43 s each on 4 vCPUs (AMD EPYC, Intel Xeon).", "CCSD(T) in a triple-zeta basis, and MP2 in a quadruple-zeta one, in the DFT code, 3 runs (1 to 2 atoms): 4 to 17 s each on 4 vCPUs (AMD EPYC).", "PBE0-D3(BJ) single points of the two unrelaxed fragments, in the DFT code (1 atoms): 6 s on 4 vCPUs (AMD EPYC)."]}